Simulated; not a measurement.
{"formula": "Rb4K3Au3O2", "space_group": "Immm", "property": "lattice thermal conductivity", "of": {"temperature_K": 600}, "method": {"name": "the phonons' Boltzmann equation with three-phonon, four-phonon and isotope scattering, and wave-like tunnelling between branches, on forces from r²SCAN", "program": "The DFT code, phono3py 4.13 and FourPhonon 1.3, with our own scripts for the force constants", "known_error": "In our tests near 300 K, some in PBEsol, crystals that were too anharmonic for this method or had imaginary modes came out at 0.3 to 4 times the measured value."}, "notes": ["Rb and K are ordered here on sites with like surroundings, over which a real sample may mix them at random. The conductivity is the ordered model's. Scattering by disorder is left out, so the disordered alloy's may be several times lower, above all where it mixes unlike masses.", "An element's sites are numbered in the order in which the structure lists them.", "Wavevectors q are in the reciprocal axes of the conventional cell.", "The values leave out spin–orbit coupling.", "The remaining notes are on the crystal's structure and ground state.", "In an intermetallic compound, boride, carbide or silicide of a transition metal, the gap in r²SCAN can be too wide as well as too narrow."], "caution": "Some of these results are doubtful; see the notes after them.", "structure": {"cell": {"a": 5.227, "b": 5.497, "c": 27.703}, "sites": [["Rb", "4i", 0, 0, 0.1916], ["Rb", "4j", 0.5, 0, 0.4075], ["K", "2a", 0, 0, 0], ["K", "4j", 0.5, 0, 0.0944], ["Au", "2c", 0.5, 0.5, 0], ["Au", "4i", 0, 0, 0.3194], ["O", "4i", 0, 0, 0.095]], "relaxed_in": "r²SCAN", "starting_structure": "a calculated one from the Alexandria database"}, "values": {"conductivity_W_per_m_K": null}, "ground_state": {"method": "r²SCAN", "program": "dft", "energy_above_hull_meV_per_atom": 27, "magnetic_order": "none"}, "notes_on_the_results": {"notes": ["The conductivity isn't settled, since in displacements as large as thermal motion's at 600 K the cubic forces are 46.9% of the harmonic ones, and we trust force constants of the lattice at rest only up to 30%. The fitted force constants give no imaginary phonon.", "Its phonons' widths are on average 53.8% of their frequencies, counting none as over 100%, where we trust this perturbation theory only up to 8%. Without four-phonon scattering, whose calculated rates are unsure once they are so high, the mean width would be 22.1%. The solution itself came to 0.21 W/(m K), as a mean over directions. That and the figures below may be far off, and count as no values. In our tests, crystals that were too anharmonic mostly came out at 0.4 to 0.9 times their measured conductivities, but CuI at 4 times. The force constants were fitted to the forces in 118 randomly displaced supercells, with Born charges found by perturbation theory with r²SCAN.", "By direction, the solution came to 0.29 W/(m K) along a, 0.17 along b and 0.18 along c.", "The heat capacity is 1.24 MJ/(m³ K). In displacements as large as classical thermal motion's, the cubic forces are 47% of the harmonic ones. The strongest bonds set that figure, which says little of a loosely held atom. Over all the modes, most of which carry little heat, the phonons' widths are on average 53.8% of their frequencies, and would be 22.1% without four-phonon scattering. Four-phonon collisions make 43% of the scattering of those that carry the heat.", "Half of the heat is carried by phonons below 113 cm⁻¹, and nine tenths below 222, in a spectrum that reaches 302 and whose widest gap runs from 183 to 211. Half is carried by free paths of over 1.0 nm, in modes that hold 2.7% of the heat capacity. Half is carried by phonons that are faster than 1.9 km/s, and half by those that live longer than 0.41 ps. These medians follow whichever modes still carry the heat, so more scattering can raise them.", "By frequency, in steps of 50 cm⁻¹ from zero, the shares of the heat are 33, 10, 32, 13, 6 and 6%. By branch, counted from the lowest at each wavevector, the first 6 carry 12, 10, 6, 1, 1 and 0%, and the other 30 together 69%.", "These are the 8 modes with the largest shares of the heat on this mesh of 726 wavevectors, each with its number of equivalent wavevectors, its frequency, speed and lifetime, and their joint share: branch 1 at q = (0, 0, 1/3), ×2, 4 cm⁻¹, 0.85 km/s, 75 ps, 2.2%; branch 3 at q = (0, 0, 1/3), ×2, 11 cm⁻¹, 2.5 km/s, 6.2 ps, 1.7%; branch 1 at q = (1/11, 0, 0), ×2, 6 cm⁻¹, 1.1 km/s, 16 ps, 1.4%; branch 2 at q = (0, 1/11, 1/3), ×4, 11 cm⁻¹, 1.7 km/s, 4.7 ps, 1.4%; branch 2 at q = (1/11, 0, 1/3), ×4, 10 cm⁻¹, 1.6 km/s, 3.9 ps, 1.1%; branch 1 at q = (1/11, 1/11, 1/3), ×8, 11 cm⁻¹, 1.5 km/s, 2.4 ps, 0.9%; branch 2 at q = (0, 0, 1/3), ×2, 4 cm⁻¹, 0.96 km/s, 24 ps, 0.9%; branch 2 at q = (1/11, 1/11, 1/3), ×8, 14 cm⁻¹, 1.3 km/s, 2.4 ps, 0.8%. The modes nearest Γ also stand for the longer waves that the mesh misses, so their shares, and those of the lowest frequencies, depend on the mesh. The four-phonon rates are sampled at random, so the lifetime and share of a mode that is scattered mostly that way can be far off.", "It would be 45% higher without four-phonon scattering, the same with one isotope of each element, and 1% lower by relaxation times, which treat every collision as resisting the flow. Tunnelling between modes gives 56% of it, or 0.12 W/(m K), which is left out of the shares of the heat above. Our own correction for the longest sound waves, which phono3py's mesh samples poorly, gives 2% of the conductivity. In grains of 100 nm, whose walls scatter every phonon, it is 0.21 W/(m K), or 100% as much. That includes 0.12 W/(m K) of tunnelling, which was calculated again with the walls' scattering added to the modes' widths. Of the heat in those grains, tunnelling aside, half is carried below 114 cm⁻¹ and nine tenths below 223, and the lowest three branches carry 26%. With tunnelling, the conductivity within such a grain is 0.28 W/(m K) along a, 0.17 along b and 0.17 along c. Tunnelling isn't calculated again for the mean values without four-phonon scattering and with one isotope of each element, but is held at 0.12 W/(m K).", "By the fitted force constants, the lowest optical mode at Γ is 18 cm⁻¹, moving the atoms mostly along b, with 69% of its kinetic energy on Au (69% on Au2) and 21% on Rb (12% on Rb1); and the lowest mode of the waves that double the cell, at the zone-boundary point q = (0, 0, 1), is 8 cm⁻¹, moving the atoms mostly along a, with 57% of its kinetic energy on Au (37% on Au2 and 20% on Au1), 30% on Rb (17% on Rb2 and 13% on Rb1) and 10% on K. Under 40 cm⁻¹ the fit can be off by tens of cm⁻¹, and can hide a weak instability. A mode can be low because its atoms are heavy, so these shares needn't show which atom is held most loosely.", "At 600 K its phonons are strongly damped. Heat then also shifts their frequencies, which is left out, and can change the value by a third or more.", "In its harmonic spectrum, by frozen waves, a mode at Γ or on the zone's boundary is too soft, beside the calculation's noise, to be sure of its frequency or that it's real."]}, "run_times": {"this_property": ["Drawing of randomly displaced supercells: 1 s on 4 vCPUs (AMD EPYC).", "r²SCAN single point, 118 runs: from 7 s (60 atoms, 3 k-points) to 86 s (36 atoms, 12 k-points) on 16 vCPUs, summing to 50 min.", "r²SCAN single point, 4 runs (36 atoms): from 33 s (3 k-points) to 55 s (6 k-points) on 4 vCPUs (Intel Xeon), summing to 2.9 min.", "r²SCAN DFPT permittivity and Born charges with their ground state (12 atoms, 100 k-points, further k-points of its own for the field's response): 75 s on 16 vCPUs (Intel Xeon).", "phono3py and FourPhonon, phonon Boltzmann transport with three-phonon scattering and randomly sampled four-phonon processes, after a fit of force constants to given forces (12 atoms, 726 three-phonon q-points): 4.1 min on 16 vCPUs (Intel Xeon).", "Together these used 15 vCPU-hours."]}}